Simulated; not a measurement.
{"formula": "Mg2HgZn2Se5", "space_group": "I-4m2", "property": "vacancy", "of": {"defect": "Se vacancy", "site": ["Se", "4f", 0, 0.5, 0.0562], "charge": 0}, "method": {"name": "r²SCAN+rVV10 supercell, relaxed in a fixed cell", "program": "dft", "known_error": "In 25 pure metals the vacancy's energy was 0.3 eV from the measured one on average and up to 1.1 eV off, and five vacancies other than O's in compounds with a gap were 0.2 to 1.1 eV too low; no alloy or metallic compound was checked, and of magnetic compounds only two oxides, whose O vacancies were 0.3 and 0.9 eV too high."}, "notes": ["It is in a supercell of 90 atoms that repeats every 12.4 Å.", "In the compound the chemical potential of Se is at most its element's, and wherever it is lower, the vacancy costs less by as much.", "Only the neutral defect was calculated, though in a crystal with a gap a charged one may cost less.", "An element's sites are numbered in the order in which the structure lists them.", "The values leave out spin–orbit coupling.", "The remaining notes are on the crystal's structure and ground state.", "The gap in r²SCAN+rVV10 is typically 20 to 30% too narrow, by our tests."], "structure": {"cell": {"a": 4.123, "c": 29.506}, "sites": [["Mg", "4e", 0, 0, 0.1987], ["Hg", "2a", 0, 0, 0], ["Zn", "4e", 0, 0, 0.3985], ["Se", "2c", 0, 0.5, 0.25], ["Se", "4f", 0, 0.5, 0.0562], ["Se", "4f", 0, 0.5, 0.6475]], "relaxed_in": "r²SCAN+rVV10", "starting_structure": "a calculated one, made by putting other elements into a structure from the Materials Project or the Crystallography Open Database and relaxing it with the learned potential PET-OMat"}, "values": {"formation_energy_with_its_atom_put_in_its_element_eV": 1.96, "the_same_with_no_atom_moved_eV": 3.79, "element_as": "trigonal Se (space group P3_121)", "change_of_net_moment_muB": 0.0}, "ground_state": {"method": "r²SCAN+rVV10", "program": "dft", "energy_above_hull_meV_per_atom": 29, "magnetic_order": "none"}, "notes_on_the_results": {"notes": ["Of the sites that DFT relaxed, the cheapest is Se2.", "Relaxing moves the nearest atoms: 2 Zn by 0.47 Å outwards; 2 Hg by 0.92 Å inwards. The only distance that shortens by 0.4 Å or more, to under 3.6 Å, is Hg–Hg, from 4.12 to 2.70 Å.", "The crystal's gap in r²SCAN+rVV10 is 1.41 eV, and the vacancy leaves no level deep in it, and no free electrons or holes. Its filled levels lie in the valence band or near it, so any electrons that it frees lie that low, which doesn't rule out a deep donor.", "A learned potential (PET-OMat) gave DFT its first guess, and found no other low minimum by pushing the atoms around this vacancy. From the undistorted crystal, DFT reached the same energy. Further sites were relaxed only with that potential, which puts Se3 and Se1 higher, though it can misrank them."]}, "run_times": {"this_property": ["The learned potential PET-OMat, relaxations of a supercell with a vacancy (89 atoms, 3 defect positions): 49 s on 16 vCPUs (AMD EPYC).", "r²SCAN+rVV10 relaxation in a fixed cell, 3 runs (9 k-points): from 2.5 min (90 atoms, 6 steps) to 4.0 min (89 atoms, 10 steps) on 16 vCPUs (Intel Xeon), summing to 9.1 min.", "r²SCAN+rVV10 single point, 6 runs (89 atoms, 9 k-points): from 86 s to 5.2 min (spin-polarised) on 16 vCPUs (Intel Xeon), summing to 19 min.", "r²SCAN+rVV10 single point (10 atoms, 81 k-points): 16 s on 4 vCPUs (Intel Xeon Platinum 8488C).", "Together these used 7.6 vCPU-hours.", "Its runs, timed or not, include those on the perfect crystal, but not any shared ones behind its element's energy."]}}